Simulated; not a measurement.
{"formula": "Zr3Pt2AuZn3", "space_group": "P-62m", "property": "orbital make-up of the electronic states", "method": {"name": "r²SCAN, with Löwdin's projections of the states", "program": "our DFT code", "known_error": "In our tests on 61 crystals, our DFT code and VASP agreed within 0.05 eV on a centre and 1 point on a share nine times in ten, but another choice of orbitals often changes a share by 10 to 60% of itself, and typically moves a centre by 0.1 eV, or by 0.3 for an early metal's d and 0.7 for a metal's p."}, "notes": ["Our DFT code projects the states on free atoms' orbitals, made orthogonal by Löwdin's method, and our own script averages over energy, so counts and shares are approximate.", "A shell's centre is the mean energy of the middle 80% of its filled states, over all its element's atoms, and its marks are the means around their 10% and 90% points. Its count includes its share of the bonds, so a formally empty shell has one too.", "In our tests against measurement (in arXiv:1505.05245 and arXiv:2007.11150), r²SCAN put the d states of Zn and Cd 1.6 to 3.2 eV too high.", "Energies are from the Fermi level, and states are counted down to −12 eV, or −17 for Zr 4d and Zn 3d. A shell may have gaps between its marks, so its centre is a mean and needn't be a level. Weight in a distant band can pull a mark far out, and the centre too.", "Densities of states are of both spins, and are converged to about 5%, except beside narrow peaks and in dips. Those at the Fermi level are averaged over about 0.1 eV, so beside a steep edge they take in its tail.", "The rest of the states lies in shells that aren't named, such as most elements' outer s, or in no orbital, as between the atoms. Most metals' empty p shells aren't projected on, so their neighbours' counts and shares take in part of that weight.", "These states are calculated without spin–orbit coupling, which would split Au 5d and Pt 5d."], "structure": {"cell": {"a": 7.259, "c": 3.471}, "sites": [["Zr", "3f", 0.4019, 0, 0], ["Pt", "2d", "1/3", "2/3", 0.5], ["Au", "1a", 0, 0, 0], ["Zn", "3g", 0.7281, 0, 0.5]], "relaxed_in": "r²SCAN", "starting_structure": "a calculated one from the Open Quantum Materials Database"}, "values": {"filled_shells": {"Zr 4d": {"electrons_per_atom": 3.2, "centre_eV": -2.53, "lower_mark_eV": -5.9, "upper_mark_eV": -0.3}, "Pt 5d": {"electrons_per_atom": 8.9, "centre_eV": -4.11, "lower_mark_eV": -5.4, "upper_mark_eV": -2.8}, "Au 5d": {"electrons_per_atom": 9.6, "centre_eV": -5.33, "lower_mark_eV": -7.1, "upper_mark_eV": -4.1}, "Zn 3d": {"electrons_per_atom": 9.9, "centre_eV": -7.38, "lower_mark_eV": -7.6, "upper_mark_eV": -6.6}}, "states_at_the_fermi_level_per_eV_per_atom": 0.58, "mean_states_per_eV_per_atom_in_ranges_from_the_fermi_level": {"−1.5 to 0 eV": 0.55, "−0.3 to 0 eV": 0.52, "0 to 0.3 eV": 0.49, "0 to 1.5 eV": 0.54}, "shares_at_the_fermi_level_percent": {"Zr 4d": 58, "Pt 5d": 7, "Au 5d": 1, "Zn 3d": 1, "the rest": 33}, "states_at_the_fermi_level_per_eV_per_atom_of_its_element": {"Zr 4d": 1.0, "Pt 5d": 0.18, "Au 5d": 0.072, "Zn 3d": 0.009}}, "ground_state": {"method": "r²SCAN", "program": "our DFT code", "energy_above_hull_meV_per_atom": 0, "magnetic_order": "none"}, "notes_on_the_results": {"notes": ["Within 1.5 eV of the Fermi level the density of states, per eV and atom and averaged over about 0.1 eV, is highest (0.84) at the upper end of that range. Within 1.5 eV of the Fermi level it is lowest (0.24) at +0.40 eV."]}, "run_times": {"this_property": ["Our DFT code, r²SCAN single point with density of states (9 atoms, 360 k-points, 2,299-point k-mesh for the density of states): 23 s on 16 vCPUs (AMD EPYC)."]}}